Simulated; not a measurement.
{"film": "amorphous In–Ga–Zn oxide (In:Ga:Zn = 1:3:2)", "defect": "two H in an oxygen vacancy", "method": "Plane-wave PAW DFT in VASP 6.6.1, with the potentials In_d, Ga_d_GW, Zn, O and H, at 450 eV, in a periodic amorphous cell of about 72 metal atoms, made self-consistent at the one k-point (¼, ¼, ¼). Each run begins with a rough one in PBEsol, which in a charged cell gives a BRMIX warning, as it starts from neutral atoms. Every run is a single point at a structure that r²SCAN relaxed in our DFT code, in a cell that a learned potential had quenched. A defect's structure is a minimum from a search about one site. It needn't be the lowest there, nor its charge the stable one. The cell has one defect for about 100 O, and a uniform background cancels any charge. Its O are matched to the perfect film's by the least movement, which also names any vacant site, and a distance from the defect is from the nearest of that site and its H. r²SCAN and LAK are meta-GGAs, and HSE06 is a screened hybrid. A hyperfine coupling, as ESR or ENDOR sees it, is between the cell's one unpaired electron and a nucleus, with the atoms at rest, scalar relativity and no spin–orbit coupling. It has an isotropic (Fermi contact) part and a dipolar one, and its principal values include both. The core's polarisation is included for O, and left out for the metals. The nuclear g-factors are 5.586 for ¹H, −0.758 for ¹⁷O, 1.231 for ¹¹⁵In, 1.344 for ⁶⁹Ga and 0.350 for ⁶⁷Zn, from PySCF's table. An atom's spin is that within its own sphere, so the atoms' spins add up to less than one, and H's small sphere holds only about 37% of a neutral H atom's. The spread is the share of the atoms over which the spin lies, by the participation ratio of their spins' sizes. The pattern's standard deviation is that in field of all the ESR lines together, resolved splittings included, from the couplings of all the cell's In, Ga and H, taken as those isotopes, over all directions, at a g of 2 and in a much greater field. It isn't one line's width, and where one nucleus gives most of it, ESR may see separate lines. In, Ga and Zn count as bonded to O within 2.65, 2.35 and 2.5 Å, and to H within 2.45, 2.2 and 2.25, and H to O within 1.3.", "film's_making": "The film is modelled by 8 cubic, periodic and stoichiometric cells of 168 atoms, with no surface and no hydrogen of their own. A learned potential cooled each from a melt, at 10 K/ps from 1,900 to 700 K, at no pressure. r²SCAN relaxed the cells to zero pressure, though a cube keeps a shear stress of about 1 GPa, and aged them: it put a vacancy (neutral, and +2) or a proton at each O, or a hydride beside each metal atom, relaxed, undid that and relaxed again, and kept any form that was over 0.04 eV lower with no O–O or metal–metal bond. A wider search can still find lower ones. A sputtered or ALD film isn't made so, and its structure may differ.", "known_errors": "Such a form is almost never the stable one, and many sites have none. Of about 2,100, 99% lay over the mean of the two neighbouring charges in HSE06, and a neutral H atom by 1.7 to 3.2 eV. In eight small radicals in r²SCAN, each element's largest principal values were on average within 3% of those of PySCF with all electrons. In another, whose spin lies in a p orbital of O, r²SCAN's isotropic part there was 50% too large, and HSE06's 4%. At a Zn with spin in its d shell, the core's term that is left out can exceed the isotropic coupling. In six defects' cells in r²SCAN, four k-points moved the largest isotropic coupling by at most 3%, though in three the gap closed, so a larger cell, which wasn't tried, might not hold the electron so. LAK's and HSE06's values are at r²SCAN's structure, and would differ at their own. No second code has repeated a film.", "lab_check": "Against the largest principal values at ten nuclei, of interstitial Zn in ZnSe, H in CaF₂, muonium in MgO and the radicals ZnH, GaO and InO, HSE06's median miss was 5%, with eight within 30%, which passes our bars of 15% and three quarters. r²SCAN's was 5%, and LAK's 6%. But the only Ga and In among them, in GaO and InO, were 46 and 68% too small in HSE06, 30 and 44% in r²SCAN, and 10 and 12% in LAK. We found no measured coupling of a vacancy, or in a film.", "series": "Hyperfine couplings: pairs of H in oxygen vacancies in amorphous In–Ga–Zn oxide (In:Ga:Zn = 1:3:2)", "cell": {"name": "cell 5, site 78", "atoms_with_no_defect": "In12 Ga36 Zn24 O96", "side_Å": 12.89, "film's_density_g/cm³": 5.48}, "charge": "+1", "hydrogen_is": "two H on metals", "metals_about_the_vacant_site_in_the_perfect_film": "InGaZn2", "atoms_within_4_Å_of_the_defect_or_described_below,_by_their_numbers_in_this_cell,_xyz_in_Å": "the vacant site: 0.70 0.06 -0.51; H 167: 0.00 0.00 0.00; H 168: -0.14 0.29 -2.53; Ga 28: 0.09 1.56 0.11; Zn 61: -0.46 -1.14 -1.48; O 144: 0.24 -1.63 -3.25; Zn 69: 1.98 -1.46 0.66; O 96: 1.41 2.22 -1.05; O 166: 0.66 -2.36 -0.52; O 145: 3.04 0.23 0.68; O 136: -2.32 -0.96 -1.02; O 106: -2.71 0.94 -3.26; O 148: -2.14 0.10 1.74; In 2: 3.20 0.94 -1.28; O 88: 0.71 1.97 1.82; Zn 52: -0.87 -1.34 2.32; O 147: 1.10 -1.00 2.48; O 157: -1.16 2.57 -0.87; O 155: 3.09 -1.05 -1.89; Ga 23: 0.05 3.30 -2.29; O 135: 0.82 2.84 -3.91; Ga 35: 2.04 -1.92 -3.12; Ga 37: -3.17 -0.73 -2.67; Ga 16: -3.34 -0.33 0.42; In 3: -1.01 -1.96 -4.93; Ga 40: 1.32 0.76 3.11; O 127: -1.33 -0.02 -5.81; Zn 59: -3.10 1.97 -1.70; O 121: -2.57 -2.25 -3.52; O 72: -1.19 -3.09 1.70; Zn 48: -0.71 -3.69 -0.04; O 142: 2.67 -1.19 -4.74; O 107: 3.46 1.43 -3.39; In 6: -2.51 1.61 -5.31; O 82: 3.22 -2.96 -0.05", "electrons": "one fewer than O²⁻, OH⁻, H⁻ and H₂ need, as with a neutral H atom or a hole on O", "spin's_spread": {"r²SCAN": 0.02, "LAK": 0.02, "HSE06": 0.019}, "atom_with_the_most_spin_in_its_sphere": {"r²SCAN": "H 168", "LAK": "H 168", "HSE06": "H 168"}, "nuclei,_which_are_any_H_and_the_atoms_with_the_most_spin_or_contact_density": [{"nucleus": "¹H of atom 168", "neighbours_(and_how_many_O_each_metal_has)": "Zn at 1.80 Å (3 O); nearest O at 2.08 and 2.75 Å", "spin_in_s,_p_and_d": {"r²SCAN": "0.285 0.001 0.000", "LAK": "0.284 0.001 0.000", "HSE06": "0.294 0.000 0.000"}, "isotropic_coupling_MHz": {"r²SCAN": 1093, "LAK": 1085, "HSE06": 1113}, "principal_values_MHz": {"r²SCAN": [1088, 1093, 1098], "LAK": [1080, 1086, 1090], "HSE06": [1108, 1114, 1119]}}, {"nucleus": "¹H of atom 167", "neighbours_(and_how_many_O_each_metal_has)": "Ga at 1.56 Å (3 O), Zn at 1.92 Å (3 O); nearest O at 2.51 and 2.71 Å", "spin_in_s,_p_and_d": {"r²SCAN": "0.014 0.000 0.000", "LAK": "0.013 0.000 0.000", "HSE06": "0.013 0.000 0.000"}, "isotropic_coupling_MHz": {"r²SCAN": 55.0, "LAK": 51.8, "HSE06": 50.5}, "principal_values_MHz": {"r²SCAN": [51.0, 53.3, 60.7], "LAK": [47.9, 50.1, 57.4], "HSE06": [46.3, 48.6, 56.6]}}, {"nucleus": "¹⁷O of atom 144", "neighbours_(and_how_many_O_each_metal_has)": "Ga at 1.83 Å (4 O), Zn at 1.97 Å (3 O), In at 2.12 Å (5 O); H at 2.08 Å", "from_the_defect_Å": 2.08, "in_the_perfect_film": "Ga at 1.82 Å (4 O), Zn at 1.94 Å (4 O), In at 2.08 Å (5 O)", "moved_from_there_Å": 0.11, "spin_in_s,_p_and_d": {"r²SCAN": "0.013 0.173 0.000", "LAK": "0.013 0.189 0.000", "HSE06": "0.013 0.167 0.000"}, "isotropic_coupling_MHz": {"r²SCAN": -107, "LAK": -116, "HSE06": -101}, "principal_values_MHz": {"r²SCAN": [-73, -74, -175], "LAK": [-81, -81, -184], "HSE06": [-68, -69, -167]}}, {"nucleus": "⁶⁷Zn of atom 61", "neighbours": "O at 1.92, 1.92 and 1.97 Å; H at 1.80 and 1.92 Å; nearest metal Zn at 2.94 Å", "from_the_defect_Å": 1.8, "in_the_perfect_film": "O at 1.93, 1.94, 1.94 and 1.94 Å; nearest metal Zn at 2.92 Å", "moved_from_there_Å": 0.11, "spin_in_s,_p_and_d": {"r²SCAN": "-0.003 0.013 0.048", "LAK": "-0.004 0.011 0.049", "HSE06": "-0.002 0.016 0.041"}, "isotropic_coupling_MHz": {"r²SCAN": -18.5, "LAK": -20.2, "HSE06": -11.9}, "principal_values_MHz": {"r²SCAN": [-3.1, -21.0, -31.3], "LAK": [-4.5, -22.9, -33.2], "HSE06": [3.2, -15.2, -23.8]}}, {"nucleus": "¹⁷O of atom 106", "neighbours_(and_how_many_O_each_metal_has)": "Ga at 1.83 Å (4 O), Zn at 1.91 Å (4 O), In at 2.16 Å (5 O)", "from_the_defect_Å": 2.75, "in_the_perfect_film": "Ga at 1.83 Å (4 O), Zn at 1.91 Å (4 O), In at 2.15 Å (5 O)", "moved_from_there_Å": 0.05, "spin_in_s,_p_and_d": {"r²SCAN": "0.001 0.020 0.000", "LAK": "0.001 0.022 0.000", "HSE06": "0.001 0.017 0.000"}, "isotropic_coupling_MHz": {"r²SCAN": -8.3, "LAK": -10.3, "HSE06": -7.0}, "principal_values_MHz": {"r²SCAN": [-4.0, -4.1, -16.7], "LAK": [-5.9, -6.0, -19.0], "HSE06": [-3.4, -3.5, -14.2]}}, {"nucleus": "⁶⁹Ga of atom 28", "neighbours": "O at 1.87, 1.88 and 1.89 Å; H at 1.56 Å; nearest metal Ga at 2.97 Å", "from_the_defect_Å": 1.56, "in_the_perfect_film": "O at 1.79, 1.86, 1.87 and 1.91 Å; nearest metal Ga at 2.97 Å", "moved_from_there_Å": 0.08, "spin_in_s,_p_and_d": {"r²SCAN": "0.004 0.006 0.002", "LAK": "0.004 0.006 0.002", "HSE06": "0.004 0.006 0.002"}, "isotropic_coupling_MHz": {"r²SCAN": 82.4, "LAK": 77.8, "HSE06": 78.8}, "principal_values_MHz": {"r²SCAN": [77.1, 78.6, 91.6], "LAK": [72.8, 74.0, 86.7], "HSE06": [73.7, 75.1, 87.7]}}, {"nucleus": "⁶⁹Ga of atom 35", "neighbours": "O at 1.83, 1.83, 1.87 and 1.88 Å; nearest metal Zn at 3.00 Å", "from_the_defect_Å": 3.16, "in_the_perfect_film": "O at 1.82, 1.84, 1.88 and 1.90 Å; nearest metal Zn at 3.04 Å", "moved_from_there_Å": 0.03, "spin_in_s,_p_and_d": {"r²SCAN": "-0.001 -0.001 0.001", "LAK": "-0.002 -0.002 0.002", "HSE06": "-0.001 -0.001 0.001"}, "isotropic_coupling_MHz": {"r²SCAN": -23.9, "LAK": -34.9, "HSE06": -20.9}, "principal_values_MHz": {"r²SCAN": [-20.7, -25.5, -25.7], "LAK": [-31.4, -36.3, -36.9], "HSE06": [-18.0, -22.3, -22.5]}}, {"nucleus": "¹¹⁵In of atom 3", "neighbours": "O at 2.12, 2.12, 2.15, 2.18 and 2.20 Å; nearest metal Ga at 2.97 Å", "from_the_defect_Å": 3.4, "in_the_perfect_film": "O at 2.08, 2.14, 2.16, 2.19 and 2.20 Å; nearest metal Ga at 2.98 Å", "moved_from_there_Å": 0.11, "spin_in_s,_p_and_d": {"r²SCAN": "0.000 0.001 0.001", "LAK": "-0.001 0.000 0.001", "HSE06": "0.000 0.001 0.001"}, "isotropic_coupling_MHz": {"r²SCAN": -6.5, "LAK": -16.6, "HSE06": -7.7}, "principal_values_MHz": {"r²SCAN": [-1.7, -8.4, -9.5], "LAK": [-11.9, -18.3, -19.7], "HSE06": [-3.1, -9.6, -10.5]}}], "ESR_pattern's_standard_deviation_mT": {"whole": {"r²SCAN": 19.9, "LAK": 19.8, "HSE06": 20.2}, "without_the_nucleus_that_adds_most": {"r²SCAN": 3.7, "LAK": 4.0, "HSE06": 3.6}}, "run_times": ["r²SCAN single point with spin, and hyperfine couplings, in VASP (169 atoms): 1,584 s on 16 vCPUs (Intel Xeon).", "LAK single point with spin, and hyperfine couplings, in VASP (169 atoms): 1,482 s on 16 vCPUs (AMD EPYC).", "HSE06 single point with spin, and hyperfine couplings, in VASP (169 atoms): 3,854 s on 32 vCPUs (Intel Xeon)."]}